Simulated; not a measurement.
{"formula": "YTe3", "space_group": "Cmcm", "property": "cell", "units": {"volume": "Å³ per atom", "a": "Å", "b": "Å", "c": "Å"}, "notes": ["A calculated cell leaves out zero-point and thermal expansion, unless its method names them.", "The starting structure is a calculated one from the Materials Project, with 8 atoms in the primitive cell.", "A method without structure_from relaxed the crystal itself. Its time sums all of its runs on this crystal, with any search of magnetic orders. A method with structure_from starts from that ground state, whose runs its time leaves out, and so does one with relaxed_again_from, which then relaxes the crystal by its own method. Runs on elements and free atoms, which many crystals share, are mostly left out too. Machines differ, so like runs' times can differ severalfold. K-points are counted before symmetry."], "caution": "Some of these results are doubtful; see the notes after them.", "calculated": {"the local density approximation": [{"method": "LDA", "program": "our DFT code", "values": {"volume": 28.32, "a": 4.194, "b": 25.064, "c": 4.311}, "vCPU_hours": 0.11, "longest_run": "Our DFT code, LDA single point with band energies (8 atoms, 200 k-points, bands at 179 k-points): 18 s on 4 vCPUs (AMD EPYC)"}], "GGAs": [{"method": "BLYP", "program": "our DFT code", "caution": "Some of these results are doubtful; see the notes after them.", "values": {"volume": 48.21, "a": 4.444, "b": 39.101, "c": 4.439}, "vCPU_hours": 0.64, "longest_run": "Our DFT code, BLYP relaxation (8 atoms, 144 k-points, 26 steps): 1.7 min on 4 vCPUs (AMD EPYC)", "notes_on_the_results": {"notes": ["Its layers, chains or molecules are all but unbound in this functional, so its volume probably depends on where the relaxation stopped."]}}, {"method": "PBE", "program": "our DFT code", "values": {"volume": 31.96, "a": 4.316, "b": 27.061, "c": 4.378}, "vCPU_hours": 0.17, "longest_run": "Our DFT code, PBE relaxation (8 atoms, 144 k-points, 9 steps): 25 s on 4 vCPUs (AMD EPYC)"}, {"method": "PBEsol", "program": "our DFT code", "values": {"volume": 29.13, "a": 4.22, "b": 25.425, "c": 4.344}, "vCPU_hours": 0.14, "longest_run": "Our DFT code, PBEsol single point with band energies (8 atoms, 200 k-points, bands at 179 k-points): 18 s on 4 vCPUs (AMD EPYC)"}, {"method": "revPBE", "program": "our DFT code", "caution": "Some of these results are doubtful; see the notes after them.", "values": {"volume": 38.37, "a": 4.407, "b": 32.165, "c": 4.331}, "vCPU_hours": 0.26, "longest_run": "Our DFT code, revPBE relaxation (8 atoms, 144 k-points, 15 steps): 54 s on 4 vCPUs (AMD EPYC)", "notes_on_the_results": {"notes": ["Its layers, chains or molecules are all but unbound in this functional, so its volume probably depends on where the relaxation stopped."]}}, {"method": "RPBE", "program": "our DFT code", "caution": "Some of these results are doubtful; see the notes after them.", "values": {"volume": 36.55, "a": 4.416, "b": 30.499, "c": 4.341}, "vCPU_hours": 0.21, "longest_run": "Our DFT code, RPBE relaxation (8 atoms, 144 k-points, 10 steps): 29 s on 4 vCPUs (AMD EPYC)"}], "GGAs with dispersion forces": [{"method": "BEEF-vdW", "program": "VASP 6.6.1", "values": {"volume": 31.41, "a": 4.362, "b": 26.407, "c": 4.362}}, {"method": "optB86b-vdW", "program": "VASP 6.6.1", "values": {"volume": 29.91, "a": 4.319, "b": 25.604, "c": 4.327}}, {"method": "PBE+D3", "program": "our DFT code", "values": {"volume": 28.95, "a": 4.234, "b": 25.165, "c": 4.347}, "vCPU_hours": 0.13, "longest_run": "Our DFT code, PBE+D3 relaxation (8 atoms, 144 k-points, 7 steps): 16 s on 4 vCPUs (AMD EPYC)"}, {"method": "rev-vdW-DF2", "program": "VASP 6.6.1", "values": {"volume": 29.94, "a": 4.321, "b": 25.609, "c": 4.329}}, {"method": "revPBE+D3", "program": "our DFT code", "values": {"volume": 28.19, "a": 4.211, "b": 24.773, "c": 4.324}, "vCPU_hours": 0.2, "longest_run": "Our DFT code, revPBE+D3 relaxation (8 atoms, 480 k-points, 7 steps): 31 s on 16 vCPUs (Intel Xeon)"}, {"method": "rVV10", "program": "VASP 6.6.1", "values": {"volume": 31.38, "a": 4.387, "b": 26.071, "c": 4.389}}, {"method": "vdW-DF-cx", "program": "VASP 6.6.1", "values": {"volume": 29.28, "a": 4.297, "b": 25.334, "c": 4.304}}, {"method": "vdW-DF2", "program": "VASP 6.6.1", "values": {"volume": 34.09, "a": 4.536, "b": 27.014, "c": 4.451}}, {"method": "vdW-DF3-opt2", "program": "VASP 6.6.1", "values": {"volume": 29.76, "a": 4.315, "b": 25.532, "c": 4.323}}], "meta-GGAs": [{"method": "LAK", "program": "VASP 6.6.1", "values": {"volume": 32.44, "a": 4.379, "b": 27.065, "c": 4.38}}, {"method": "MS2", "program": "VASP 6.6.1", "values": {"volume": 29.84, "a": 4.291, "b": 25.912, "c": 4.294}}, {"method": "revTPSS", "program": "VASP 6.6.1", "values": {"volume": 29.73, "a": 4.306, "b": 25.63, "c": 4.311}}, {"method": "r²SCAN", "program": "our DFT code", "values": {"volume": 30.92, "a": 4.301, "b": 26.315, "c": 4.372}, "vCPU_hours": 0.31, "longest_run": "Our DFT code, r²SCAN relaxation (8 atoms, 480 k-points, 6 steps): 16 s on 16 vCPUs (AMD EPYC)"}, {"method": "r²SCAN", "program": "VASP 6.6.1", "values": {"volume": 30.86, "a": 4.331, "b": 26.308, "c": 4.334}}, {"method": "r²SCAN+D3", "program": "our DFT code", "values": {"volume": 29.87, "a": 4.265, "b": 25.72, "c": 4.357}, "vCPU_hours": 0.23, "longest_run": "Our DFT code, r²SCAN+D3 relaxation (8 atoms, 144 k-points, 7 steps): 14 s on 16 vCPUs (AMD EPYC)"}, {"method": "r²SCAN+D4", "program": "our DFT code", "values": {"volume": 30.19, "a": 4.276, "b": 25.888, "c": 4.364}, "vCPU_hours": 0.21, "longest_run": "Our DFT code, r²SCAN+D4 relaxation (8 atoms, 480 k-points, 8 steps): 85 s on 4 vCPUs (Intel Xeon Platinum 8488C)"}, {"method": "r²SCAN+rVV10", "program": "our DFT code", "values": {"volume": 29.99, "a": 4.271, "b": 25.746, "c": 4.363}, "vCPU_hours": 0.27, "longest_run": "Our DFT code, r²SCAN+rVV10 relaxation (8 atoms, 480 k-points, 7 steps): 23 s on 16 vCPUs (AMD EPYC)"}, {"method": "SCAN", "program": "VASP 6.6.1", "values": {"volume": 30.44, "a": 4.31, "b": 26.208, "c": 4.312}}], "hybrid functionals": [{"method": "B3LYP", "program": "our DFT code", "caution": "Some of these results are doubtful; see the notes after them.", "values": {"volume": 40.9, "a": 4.42, "b": 33.73, "c": 4.389}, "vCPU_hours": 16, "longest_run": "Our DFT code, B3LYP relaxation (8 atoms, 72 k-points, 15 steps): 37 min on 16 vCPUs (Intel Xeon)", "notes_on_the_results": {"notes": ["Its layers, chains or molecules are all but unbound in this functional, so its volume probably depends on where the relaxation stopped."]}}, {"method": "HSE06+D3", "program": "our DFT code", "values": {"volume": 27.81, "a": 4.242, "b": 24.757, "c": 4.236}, "vCPU_hours": 2.9, "longest_run": "Our DFT code, HSE06+D3 relaxation (8 atoms, 72 k-points, 7 steps): 10 min on 16 vCPUs (Intel Xeon)"}, {"method": "HSEsol", "program": "our DFT code", "values": {"volume": 29.05, "a": 4.272, "b": 25.481, "c": 4.269}, "vCPU_hours": 2.1, "longest_run": "Our DFT code, HSEsol relaxation (8 atoms, 72 k-points, 6 steps): 7.1 min on 16 vCPUs (AMD EPYC)"}, {"method": "PBE0", "program": "our DFT code", "values": {"volume": 30.44, "a": 4.295, "b": 26.263, "c": 4.319}, "vCPU_hours": 1.6, "longest_run": "Our DFT code, PBE0 relaxation (8 atoms, 72 k-points, 5 steps): 5.5 min on 16 vCPUs (AMD EPYC)"}, {"method": "r²SCAN0", "program": "our DFT code", "values": {"volume": 30.28, "a": 4.297, "b": 26.103, "c": 4.319}, "vCPU_hours": 1.6, "longest_run": "Our DFT code, r²SCAN0 relaxation (8 atoms, 72 k-points, 5 steps): 5.4 min on 16 vCPUs (AMD EPYC)"}, {"method": "r²SCANh", "program": "our DFT code", "values": {"volume": 30.61, "a": 4.312, "b": 26.203, "c": 4.335}, "vCPU_hours": 1.4, "longest_run": "Our DFT code, r²SCANh relaxation (8 atoms, 72 k-points, 4 steps): 4.7 min on 16 vCPUs (AMD EPYC)"}]}, "without_a_value": [{"methods": ["AM05 in VASP"], "why": "Our set-up doesn't run it."}, {"methods": ["optB88-vdW in VASP"], "why": "Our set-up doesn't run it."}, {"methods": ["OFR2 in VASP"], "why": "Our set-up doesn't run it."}], "notes_on_the_results": {"notes_on_several_methods": [{"methods": ["BLYP", "revPBE", "RPBE", "B3LYP"], "note": "Its relaxation moved far from the starting structure, so its bonding may differ from the real crystal's."}]}}